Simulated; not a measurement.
{"formula": "KSc2F7", "space_group": "Cmmm", "property": "point defect", "of": {"defect": "interstitial K"}, "method": {"name": "r²SCAN supercell at one k-point, searched from several starting structures in PBEsol, relaxed in VASP, given its energies by single points in our DFT code, corrected for its size, and set against HSE06's band edges", "program": "VASP 6.6.1 for the supercells' structures, with our DFT code for their energies, our DFT code for the band edges and the permittivity, and pydefect 0.10.1 for the correction", "known_error": "This sort of defect wasn't checked systematically, but donors' levels deeper than 0.1 eV were 0.4 eV from measured ones on average, and anion vacancies' 0.6 eV; formation energies were 0.5 eV off for Schottky and Frenkel pairs, nearly all in halides, and a like calculation of neutral oxygen vacancies was 0.8 eV off. All those tests but the oxygen vacancies' had VASP's energies for the supercells, and not our DFT code's. The cells weren't relaxed again in our DFT code, which would usually change the energies only slightly. A capture's relaxation and emission peak are more sensitive to that."}, "notes": ["Charges from +1 to −1 were calculated, in a supercell of 60 atoms whose images lie 10.2 Å apart. There, at one mean-value k-point, away from Γ, VASP relaxed six defect structures with PBEsol, and then, with r²SCAN, the best at each charge that the defect held. A relaxation stops, often at its first step in the second functional, once it is predicted to gain under 4 meV more in the first or 8 meV in the second, and that gain is counted. One that runs out of steps may have up to 50 meV left. The size correction (after Kumagai and Oba) uses a static permittivity of 7.5 to 11.6 by axis.", "Only its likeliest places were calculated, so a lower one may have been missed. Only the nearest neighbours are listed, so longer bonds may be left out. HSE06 often makes so wide a gap too narrow, by a few tenths of an eV or, in the widest, by over 2 eV, so levels may lie further from one edge or both than is given, and one just inside the true gap may be missed. The edges' error also passes into the formation energies of charged states, and of those with a shallow or localised carrier.", "The remaining notes are on the crystal's structure and ground state.", "The gap of a halide in r²SCAN is typically 25 to 35% too narrow, by our tests."], "values": {"host_band_gap_eV": 8.34, "stable_charges": [1, 0], "further_charges_may_be_stable": true, "transition_levels": [{"charges": "+1/0", "above_valence_band_eV": 6.85, "below_conduction_band_eV": 1.49, "kind": "electron localised at the defect"}], "formation_energy_with_fermi_level_at_valence_band_top_eV": {"+1": -6.65, "0": 0.2}, "formation_energy_with_fermi_level_in_mid_gap_eV": -2.48, "growth_for_these_energies": {"favours_the_defect": "most", "chemical_potentials_from_elements_at_0_K_eV": {"K": -0.45}, "in_equilibrium_with": ["elemental Sc", "solid K₂ScF₅ (structure by analogy)"]}, "opposite_growth": {"chemical_potentials_from_elements_at_0_K_eV": {"K": -5.49}, "in_equilibrium_with": ["F₂ gas at 1000 K and 1 bar", "solid ScF₃ from the Materials Project"], "adds_to_formation_energy_eV": 5.04}, "unpaired_electrons": {"+1": 0, "0": 1}, "capture_of_a_carrier": {"charge_before": 0, "captures": "hole", "zero_phonon_line_eV": 6.85, "relaxation_energy_eV": 1.49, "mean_phonon_energy_meV": 64, "huang_rhys_factor": 23.3, "classical_barrier_to_nonradiative_capture_eV": 4.84, "emission_peak_if_radiative_eV": 5.36, "emission_width_at_300_K_eV": 0.79}}, "structure": {"cell": {"a": 6.525, "b": 10.59, "c": 4.043}, "sites": [["K", "2a", 0, 0, 0], ["Sc", "4j", 0, 0.3068, 0.5], ["F", "2c", 0.5, 0, 0.5], ["F", "4i", 0, 0.2968, 0], ["F", "8q", 0.1893, 0.1444, 0.5]], "relaxed_in": "r²SCAN", "starting_structure": "a calculated one from the Materials Project"}, "ground_state": {"method": "r²SCAN", "program": "our DFT code", "energy_above_hull_meV_per_atom": 0, "magnetic_order": "none"}, "notes_on_the_results": {"notes": ["Aligned by the mean electrostatic potential, HSE06's valence-band top lies 1.03 eV below r²SCAN's, and its conduction-band bottom 0.73 eV above r²SCAN's, whose gap is 6.58 eV with the supercell's settings. Unless it is said below, a deep level stays put while those edges move, so its depth changes by that edge's shift.", "The formation energies and levels are from single points in our DFT code with r²SCAN, at the same k-point, on the structures that VASP relaxed: the perfect cell's and the defect's at a charge of +1, and also as the trapped electron distorts it. The elements' energies are our DFT code's too, as the chemical potentials are. The structures, the spins, the orbitals that decide which states count and the relaxation that follows a capture are VASP's. So are r²SCAN's own gap and band edges above, and the energy by which the perfect crystal traps a carrier, which therefore compares only roughly with the energies here.", "At the level (+1/0) the electron is localised on a single Sc (one with 7 F neighbours). Its energy is taken from the orbital that it fills, in the distorted cell with that orbital empty, since r²SCAN would spread it out, and moves with the conduction-band bottom from r²SCAN to HSE06. It isn't known whether the defect can turn negative, since no starting structure put a second electron into the first one's distortion.", "At a charge of +1, it has 8 F at 2.62 to 2.73 Å and 1 K at 2.94 Å, and one K atom has moved 1.5 Å away from it. At a charge of 0 the defect has the localised electron. 92% of its orbital is on one Sc. The Sc's 7 bonds to F, of 2.01 to 2.11 Å, lengthen by between 0.06 and 0.14 Å.", "From its element at 0 K, whatever else that would form, it costs 0.45 eV less.", "At a charge of 0 the defect can capture a hole from the valence-band top, which frees 6.85 eV. The atoms then move, by 3.4 amu^½ Å in mass-weighted distance, and give 1.49 eV to phonons, so the emission peaks at 5.36 eV. Of that relaxation, 0.63 eV is the correction for the cell's size, mostly for the ions' polarisation beyond it. The motion and its forces are only those within the cell. By the forces that set off that motion, the phonons' mean energy is 64 meV, and so the Huang–Rhys factor is 23. That makes the band 0.72 eV wide at half its height in the cold, and 0.79 eV at 300 K. The two states' parabolas cross 4.8 eV up, which is the classical barrier to capture without light. Any error in HSE06's gap passes into these energies. Stiff modes rule the phonons' mean energy, so the Huang–Rhys factor is a lower bound. The hole is taken from its band's edge, though by this method it first traps itself in this crystal, by 1.97 eV, which would lower the zero-phonon line by as much. In our tests in GaN, this method's emission peaks were 0.15 to 0.9 eV too low.", "By this method an electron also traps itself in the perfect crystal, by 0.97 eV, so no more than the rest of its depth binds it to the defect.", "F₂ is taken as no richer than at 1000 K and 1 bar, and all else is at 0 K. With the Fermi level less than 6.65 eV above the valence-band top its energy is below zero, so it would form until it had pushed the Fermi level back."]}, "run_times": {"this_property": ["Our DFT code, r²SCAN single point (10 atoms, 72 k-points): 8 s on 4 vCPUs (Intel Xeon).", "Our DFT code, HSE06 single point with band energies (10 atoms, 45 k-points, bands at 3 k-points): 15 s on 16 vCPUs (Intel Xeon).", "Our DFT code, r²SCAN single point with band energies (10 atoms, 175 k-points, bands at 4 k-points): 14 s on 4 vCPUs (Intel Xeon).", "Our DFT code, r²SCAN DFPT Γ-point phonons, permittivity and Born charges with their ground state (10 atoms, 72 k-points, further k-points of its own for the field's response): 17 s on 16 vCPUs (AMD EPYC).", "pydefect, finite-size charge corrections, 14 runs: 2 to 3 s each on 4 vCPUs, summing to 34 s.", "Our DFT code, r²SCAN single point, 3 runs (1 k-point): from 10 s (60 atoms) to 30 s (61 atoms, charged cell) on 4 vCPUs (Intel Xeon), summing to 67 s.", "Our DFT code, r²SCAN single point with band energies (10 atoms, 175 k-points, bands at 16 k-points): 10 s on 4 vCPUs (Intel Xeon).", "Its runs, timed or not, include those on the perfect crystal, and any on an element, but not those behind its hull of competing phases."]}}